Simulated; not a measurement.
{"material": "amorphous SiO₂/largely crystalline HfO₂ with an oxide layer of 75% Sm and 25% Ti", "family": "dipole layers between amorphous silica and largely crystalline hafnia", "design": {"dopant": "Ti", "codopant": "Sm", "share": 75}, "added_cations_1e14_per_cm2": {"Sm": 5.44, "Ti": 1.81}, "method": "Learned potentials made this structure. NEP89 quenched the two films, and PET-MAD relaxed them, and then, with every mass set to 25 u, melted the middle of the stack at 5000 K, held it at 3200 K for 4.5 ps, cooled it to 1400 K in 9 ps and then to 100 K, and relaxed it. r²SCAN in our DFT code at 500 eV (PAW, Γ point, dipole correction) then relaxed it for up to 12 steps, towards 0.12 eV/Å. Atoms tagged 0 stayed where the potentials put them, and those tagged 2 moved as one body. The undoped stacks' and crystalline oxides' values were calculated beforehand in our DFT code, with the same PAW files. A threshold shift is the vacuum step of a blank, which is the same stack with a layer of HfO₂, less this stack's. The learned potential is poor for open 4f shells, so it melted Y in place of Sm, and only the DFT relaxation tells the two apart. There Sm is trivalent, with its 4f electrons held in the core, so their levels are left out of the gap.", "check_against_measurements": "This method missed its check: for six elements, differences between mean shifts were 0.32 V off, where 0.25 was allowed and predicting no change gives 0.44. That supports a large change's direction, and not its size. The other quantities are unchecked. No measured shift was compared for Sm. Measured with Ti alone, in other stacks: about +0.25 V for 1 nm of its oxide (Maeng et al., Applied Physics Letters 96, 082905, 2010).", "limits": "There is no silicon channel, gate metal or fixed charge, and the layer was put at the interface by hand. The potentials have no explicit long-range electrostatics. PET-MAD's energies favour large dipoles more than r²SCAN's do, so it probably exaggerates differences between layers. The slab's free faces can set its gap. The melt's height is fixed by an assumed volume for each oxide, which the added thickness mostly repeats.", "note": "This is one small glass. Its step scatters from glass to glass by 0.6 to 1.2 V, depending on the layer, so only the mean of many is a prediction. A state's shares are as our DFT code divides it among the atoms, and another division would give other shares.", "caution": "Some of these results are doubtful; see the notes after them.", "zero_of_the_shifts": "The blank only adds HfO₂ to HfO₂, which should shift nothing, yet its vacuum step lies 0.26 ± 0.05 V from that of the stack with no layer, for an unknown cause. So the zero of these shifts is unsure by about that much, and those from the blank were mostly more negative than the measured ones.", "threshold_shift_of_all_cells_V": {"mean": -0.375, "standard_error": 0.073, "cells": 128, "mean_from_the_stack_with_no_layer": -0.11}, "r2SCAN": {"vacuum_step_hafnia_less_silica_eV": -0.186, "slab_gap_eV": 3.913, "highest_filled_state_shares": {"O": 0.95, "Si": 0.0, "Hf": 0.05, "Sm": 0.0, "Ti": 0.0}, "lowest_empty_state_shares": {"O": 0.24, "Si": 0.02, "Hf": 0.02, "Sm": 0.07, "Ti": 0.66}, "threshold_shift_V": -1.458, "largest_force_left_eV_per_angstrom": 0.219, "dopants": {"Sm": {"effective_coordination_number": 5.49, "oxygen_bond_angstrom": 2.316, "share_of_its_oxygens_on_Si": 0.38, "share_of_its_oxygens_on_Hf": 0.46}, "Ti": {"effective_coordination_number": 3.98, "oxygen_bond_angstrom": 1.857, "share_of_its_oxygens_on_Si": 0.22, "share_of_its_oxygens_on_Hf": 0.33}}, "Si_O_Si_bridges": 43, "oxygens_on_one_Si": 10, "O_O_bonds": 0}, "structure_from_the_learned_potentials": {"cell_angstrom": [10.5, 10.5, 29.0], "elements": "O O O O O O Si Si Si O O O Si O Si Si Si Si O O O O O Si O O O Si O O Si O O O Si O O O Si O O Si O O O O O Si Si O Si O O O O O Si O O Si O Si O Si Si Si O O Si O O O O Hf Hf O Hf Hf O O Hf O O O Hf O O O O O O O Hf O Hf O O O O O Hf Hf O O O Hf Hf Hf O Hf O Hf O O O Hf O Hf O O O O O Hf O O O O O Hf O O Hf O Hf O O O Hf O O Hf Hf O O O Sm O O O O Sm O O O Sm O Sm O Sm O Ti Sm Ti O", "tags": "110011000000110100011000011101011011011011000001000010111000010101010111122221121222212121222121212221222112111121121212212111122212111111112212111111111111111111111", "positions_angstrom": [[0.849, 6.866, 14.463], [3.816, 8.02, 10.252], [2.245, 6.961, 5.801], [9.739, 0.756, 5.014], [0.579, 1.518, 10.843], [6.753, 10.081, 10.186], [4.377, 3.445, 6.582], [8.325, 4.834, 6.363], [2.793, 5.748, 6.73], [3.972, 4.904, 5.95], [1.731, 2.239, 8.653], [9.006, 8.667, 5.342], [7.497, 0.217, 11.472], [7.407, 7.666, 14.369], [6.05, 4.673, 8.591], [9.974, 0.65, 9.997], [5.438, 9.182, 6.419], [8.047, 7.608, 6.139], [8.058, 1.578, 6.785], [2.99, 2.33, 11.078], [3.34, 5.792, 10.79], [2.16, 9.079, 7.552], [0.265, 2.458, 6.591], [9.608, 6.411, 8.374], [4.755, 3.789, 8.143], [7.008, 3.776, 9.562], [4.138, 7.45, 12.894], [1.043, 1.364, 15.325], [3.973, 8.956, 5.744], [9.025, 3.768, 11.208], [6.451, 1.424, 6.663], [8.97, 1.792, 9.379], [9.94, 8.583, 13.056], [10.213, 9.863, 7.222], [10.139, 4.925, 11.01], [0.982, 4.111, 10.506], [1.187, 9.284, 5.144], [5.57, 6.037, 9.294], [3.691, 0.868, 11.451], [9.506, 5.06, 7.476], [9.567, 5.97, 9.901], [0.382, 7.216, 12.991], [5.422, 9.258, 8.062], [1.712, 4.614, 7.201], [3.032, 2.526, 6.469], [6.487, 8.022, 6.012], [5.645, 2.652, 5.951], [4.035, 6.573, 9.495], [9.346, 2.083, 5.925], [3.34, 6.514, 8.042], [2.411, 8.58, 6.016], [6.914, 4.845, 7.21], [7.275, 1.857, 11.407], [8.411, 7.38, 7.748], [0.333, 9.84, 9.514], [9.12, 10.499, 11.222], [1.642, 2.646, 10.25], [0.404, 7.352, 8.145], [8.251, 6.157, 5.426], [1.647, 2.975, 7.224], [6.047, 0.08, 5.859], [3.198, 7.25, 11.618], [5.942, 1.275, 8.196], [8.046, 2.828, 10.339], [10.173, 9.781, 5.601], [5.568, 10.479, 9.131], [8.738, 3.546, 5.441], [4.296, 0.382, 10.021], [0.667, 8.96, 8.166], [4.747, 0.878, 12.685], [2.567, 10.334, 12.008], [0.341, 4.037, 18.36], [2.097, 9.306, 20.217], [2.05, 4.334, 22.453], [9.047, 4.328, 22.459], [0.298, 0.192, 22.162], [0.303, 6.917, 23.554], [7.386, 8.141, 19.875], [3.842, 6.414, 18.673], [7.301, 5.443, 22.174], [0.355, 7.325, 16.346], [7.301, 0.194, 22.168], [5.552, 5.774, 23.986], [0.282, 2.914, 21.97], [3.799, 1.664, 23.554], [9.02, 4.0, 20.325], [2.048, 0.524, 23.971], [6.978, 1.422, 18.047], [5.546, 2.962, 23.939], [6.194, 6.654, 19.387], [2.058, 8.217, 23.918], [3.817, 8.166, 21.966], [0.294, 1.666, 23.553], [4.545, 0.663, 15.48], [3.808, 6.919, 23.554], [1.974, 6.789, 20.181], [9.054, 8.214, 23.931], [9.178, 1.597, 19.358], [2.054, 5.777, 23.977], [2.041, 2.964, 23.92], [5.553, 9.579, 22.45], [2.036, 5.338, 18.656], [9.05, 0.519, 23.979], [3.802, 0.194, 22.16], [5.558, 8.216, 23.929], [7.349, 2.665, 19.684], [5.593, 0.071, 18.649], [5.552, 4.328, 22.462], [3.976, 1.253, 18.008], [3.764, 2.608, 19.77], [2.167, 4.033, 20.315], [5.539, 5.139, 18.331], [5.544, 0.519, 23.977], [10.472, 1.679, 14.154], [4.013, 9.037, 18.231], [7.297, 1.665, 23.561], [5.478, 4.001, 20.169], [9.049, 9.578, 22.452], [0.056, 9.24, 18.307], [9.056, 5.772, 23.983], [3.807, 2.915, 21.973], [9.061, 9.272, 20.432], [3.805, 5.441, 22.169], [0.19, 8.022, 19.86], [9.579, 8.845, 15.789], [5.515, 9.24, 20.336], [4.617, 8.266, 15.296], [9.04, 2.962, 23.937], [7.295, 2.912, 21.976], [2.051, 9.583, 22.446], [7.179, 9.295, 18.253], [0.299, 5.44, 22.168], [3.658, 7.982, 19.97], [1.744, 0.024, 14.617], [0.247, 2.696, 19.87], [7.383, 4.2, 18.255], [1.911, 1.578, 19.594], [3.789, 3.825, 18.082], [3.643, 7.466, 16.831], [5.52, 1.462, 20.115], [0.297, 8.165, 21.968], [7.305, 6.919, 23.561], [9.188, 5.293, 18.381], [7.307, 8.163, 21.971], [7.283, 10.197, 12.954], [10.292, 5.835, 12.319], [6.258, 1.35, 14.385], [0.438, 6.601, 18.347], [7.695, 0.078, 15.443], [8.933, 6.812, 19.71], [5.246, 5.999, 16.494], [3.636, 9.724, 14.035], [2.22, 6.034, 16.693], [1.657, 7.616, 12.003], [2.309, 2.39, 15.62], [8.878, 0.087, 17.455], [2.02, 8.626, 16.566], [0.52, 0.089, 12.776], [0.42, 1.003, 16.78], [5.618, 6.622, 14.469], [9.216, 6.074, 16.614], [4.003, 2.291, 16.311], [1.952, 10.34, 18.077], [8.378, 9.103, 14.45], [5.326, 3.102, 15.437]]}, "structure_after_r2SCAN": {"cell_angstrom": [10.5, 10.5, 29.0], "elements": "O O O O O O Si Si Si O O O Si O Si Si Si Si O O O O O Si O O O Si O O Si O O O Si O O O Si O O Si O O O O O Si Si O Si O O O O O Si O O Si O Si O Si Si Si O O Si O O O O Hf Hf O Hf Hf O O Hf O O O Hf O O O O O O O Hf O Hf O O O O O Hf Hf O O O Hf Hf Hf O Hf O Hf O O O Hf O Hf O O O O O Hf O O O O O Hf O O Hf O Hf O O O Hf O O Hf Hf O O O Sm O O O O Sm O O O Sm O Sm O Sm O Ti Sm Ti O", "tags": "110011000000110100011000011101011011011011000001000010111000010101010111122221121222212121222121212221222112111121121212212111122212111111112212111111111111111111111", "positions_angstrom": [[0.912, 6.663, 14.439], [3.833, 7.918, 10.324], [2.245, 6.961, 5.801], [9.739, 0.756, 5.014], [0.563, 1.505, 10.841], [6.734, 10.023, 10.154], [4.377, 3.445, 6.582], [8.325, 4.834, 6.363], [2.793, 5.748, 6.73], [3.972, 4.904, 5.95], [1.731, 2.239, 8.653], [9.006, 8.667, 5.342], [7.502, 0.125, 11.439], [7.517, 7.273, 14.124], [6.05, 4.673, 8.591], [9.985, 0.637, 9.975], [5.438, 9.182, 6.419], [8.047, 7.608, 6.139], [8.058, 1.578, 6.785], [2.983, 2.249, 11.114], [3.329, 5.652, 10.694], [2.16, 9.079, 7.552], [0.265, 2.458, 6.591], [9.608, 6.411, 8.374], [4.755, 3.789, 8.143], [6.991, 3.746, 9.554], [4.141, 7.099, 12.907], [1.011, 1.121, 15.492], [3.973, 8.956, 5.744], [8.997, 3.723, 11.181], [6.451, 1.424, 6.663], [8.988, 1.775, 9.335], [9.977, 8.414, 13.03], [10.213, 9.863, 7.222], [10.131, 4.86, 10.986], [0.979, 4.066, 10.49], [1.187, 9.284, 5.144], [5.592, 6.041, 9.284], [3.701, 0.769, 11.508], [9.506, 5.06, 7.476], [9.578, 5.939, 9.89], [0.418, 7.06, 12.998], [5.422, 9.258, 8.062], [1.712, 4.614, 7.201], [3.032, 2.526, 6.469], [6.487, 8.022, 6.012], [5.645, 2.652, 5.951], [4.043, 6.528, 9.487], [9.346, 2.083, 5.925], [3.34, 6.514, 8.042], [2.411, 8.58, 6.016], [6.914, 4.845, 7.21], [7.292, 1.773, 11.358], [8.411, 7.38, 7.748], [0.379, 9.853, 9.493], [9.113, 10.422, 11.13], [1.661, 2.603, 10.268], [0.404, 7.352, 8.145], [8.251, 6.157, 5.426], [1.647, 2.975, 7.224], [6.047, 0.08, 5.859], [3.206, 7.046, 11.625], [5.942, 1.275, 8.196], [8.034, 2.772, 10.305], [10.173, 9.781, 5.601], [5.546, 10.475, 9.137], [8.738, 3.546, 5.441], [4.265, 0.335, 10.021], [0.667, 8.96, 8.166], [4.82, 0.79, 12.66], [2.572, 10.253, 12.068], [0.417, 3.422, 18.292], [2.163, 8.671, 20.173], [2.125, 3.702, 22.42], [9.122, 3.696, 22.426], [0.373, -0.439, 22.128], [0.378, 6.286, 23.521], [7.438, 7.53, 19.852], [3.886, 5.825, 18.592], [7.376, 4.811, 22.141], [0.441, 6.9, 16.393], [7.376, -0.438, 22.135], [5.627, 5.142, 23.952], [0.357, 2.283, 21.937], [3.874, 1.033, 23.521], [9.103, 3.417, 20.282], [2.123, -0.107, 23.938], [7.01, 0.874, 18.048], [5.622, 2.33, 23.905], [6.116, 6.102, 19.48], [2.133, 7.586, 23.884], [3.892, 7.535, 21.932], [0.369, 1.034, 23.52], [4.52, 0.286, 15.529], [3.883, 6.288, 23.52], [2.068, 6.171, 20.151], [9.129, 7.583, 23.898], [9.219, 1.004, 19.395], [2.129, 5.146, 23.944], [2.116, 2.332, 23.887], [5.628, 8.948, 22.416], [2.105, 4.749, 18.616], [9.125, -0.112, 23.946], [3.877, -0.438, 22.126], [5.633, 7.584, 23.896], [7.409, 2.108, 19.678], [5.655, -0.489, 18.666], [5.628, 3.697, 22.428], [4.057, 0.727, 18.054], [3.832, 2.024, 19.793], [2.24, 3.457, 20.276], [5.596, 4.589, 18.316], [5.619, -0.112, 23.943], [10.441, 1.568, 14.365], [4.1, 8.45, 18.216], [7.372, 1.034, 23.528], [5.555, 3.409, 20.128], [9.124, 8.947, 22.418], [0.223, 8.447, 18.107], [9.131, 5.14, 23.95], [3.882, 2.283, 21.939], [9.164, 8.648, 20.344], [3.88, 4.81, 22.136], [0.278, 7.377, 19.826], [9.593, 8.366, 15.738], [5.578, 8.662, 20.322], [4.822, 7.797, 15.318], [9.115, 2.331, 23.903], [7.37, 2.281, 21.942], [2.126, 8.952, 22.412], [7.184, 8.684, 18.238], [0.374, 4.808, 22.135], [3.779, 7.346, 19.938], [1.645, -0.199, 14.718], [0.301, 2.108, 19.832], [7.446, 3.673, 18.22], [1.991, 1.0, 19.659], [3.85, 3.27, 18.072], [3.771, 6.946, 16.78], [5.601, 0.873, 20.153], [0.372, 7.533, 21.935], [7.38, 6.288, 23.527], [9.282, 4.694, 18.259], [7.382, 7.532, 21.937], [7.378, 10.03, 12.896], [10.272, 5.722, 12.315], [6.286, 1.042, 14.444], [0.497, 5.952, 18.354], [7.724, -0.385, 15.434], [8.942, 6.203, 19.585], [5.372, 5.509, 16.496], [3.507, 9.249, 14.217], [2.245, 5.612, 16.654], [1.686, 7.468, 12.005], [2.307, 2.095, 15.793], [8.914, -0.492, 17.457], [2.279, 8.219, 16.281], [0.472, 0.036, 12.823], [0.44, 0.622, 16.927], [5.748, 6.124, 14.369], [9.362, 5.571, 16.527], [4.012, 1.909, 16.432], [2.07, 9.8, 18.052], [8.44, 8.73, 14.395], [5.317, 2.76, 15.593]]}, "notes_on_the_results": {"known_limit": "Where our DFT code holds a lanthanide's 4f shell in the core, it uses pslibrary's PAW files with an added f projector. That projector was set by agreement with VASP, so a repeat in VASP isn't wholly independent. "}, "run_times": ["melt and quench of 2 cells with the learned potential PET-MAD, 64 runs (165 atoms): 2,816 to 5,030 s each on 4 vCPUs (AMD EPYC, Intel Xeon).", "r²SCAN relaxation in our DFT code, 128 runs (165 atoms): 167 to 1,316 s each on 16 vCPUs (AMD EPYC, Intel Xeon).", "HSE06 single point in our DFT code, 4 runs (165 atoms): 504 to 948 s each on 16 vCPUs (AMD EPYC, Intel Xeon)."]}